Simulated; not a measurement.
{"formula": "NdPd2O4", "space_group": "I4_1/a", "property": "surface energy and work function", "of": {"face": "(2 1 1)", "terminations": ["Pd, with O at 0.69 Å beneath it as cut", "O, with O at 0.14 Å and NdO at 0.26 Å beneath it as cut"]}, "method": {"name": "r²SCAN on a slab", "program": "our DFT code", "known_error": "In our r²SCAN tests, work functions were 0.2 eV too low on average and up to 0.7 (37 faces of 16 crystals), and five elements' mean surface energies within 21% of measurement; compounds' are untested."}, "notes": ["The slab was started in the crystal's magnetic order, and no other was tried at the face.", "The surface stress is rough: in our test on one face of a metal, it went from 0.8 to 1.9 N/m with the mesh and the thickness.", "The cut breaks 8.7 Nd–O (2.43 to 2.51 Å) and 5.8 Pd–O (2.00 to 2.01 Å) bonds per nm², for the two new faces together.", "The slab's two sides differ, so its energy and stress are their means, and any pair of numbers is in the order of the terminations.", "The slab is bare and stoichiometric. A learned potential (PET-OMat) chose its cut and starting positions, from which r²SCAN relaxed it, with its middle held. A reconstruction may have been missed, and no other thickness was tried.", "The remaining notes are on the crystal's structure and ground state.", "Nd is calculated as trivalent, with its 4f electrons held in the core, so their moment and levels are left out. Its PAW file is pslibrary's, regenerated with an added f projector that was set by agreement with VASP."], "values": {"mean_surface_energy_J_per_m2": 1.36, "work_function_eV": [4.55, 4.95], "mean_tensile_surface_stress_averaged_over_directions_N_per_m": 1.3, "outer_atoms_move_out_from_slab_middle_A": [{"Pd": -0.29}, {"O": 0.0}]}, "structure": {"origin_choice": 2, "cell": {"a": 5.87, "c": 10.19}, "sites": [["Nd", "4a", 0, 0.25, 0.125], ["Pd", "8d", 0, 0, 0.5], ["O", "16f", 0.1496, 0.0492, 0.3243]], "relaxed_in": "r²SCAN", "starting_structure": "a calculated one from the Materials Project", "slab": {"atoms": 70, "thickness_A": 12.7, "surface_cell": {"a": 6.57, "b": 10.59, "gamma": 97.0}}}, "ground_state": {"method": "r²SCAN", "program": "our DFT code", "energy_above_hull_meV_per_atom": 0, "magnetic_order_without_4f_moments": "none"}, "run_times": {"this_property": ["The learned potential PET-OMat, first guess at the structure, which DFT may not use (14 atoms): 8 s on 4 vCPUs (Intel Xeon).", "The learned potential PET-OMat, screening and relaxations of candidate slabs, 3 runs (at most 96 atoms): from 1.8 min (1 face) to 4.6 min (12 faces) on 16 vCPUs, summing to 9.1 min.", "Our DFT code, r²SCAN relaxation in a fixed cell (70 atoms, 24 k-points, spin-polarised, cell with vacuum, 7 steps): 24 s on one H100 GPU.", "Our DFT code, r²SCAN relaxation in a fixed cell, 3 runs (spin-polarised, cell with vacuum, 6 steps): from 4.1 min (42 atoms, 42 k-points) to 6.2 min (84 atoms, 28 k-points) on 16 vCPUs (AMD EPYC), summing to 16 min.", "Our DFT code, r²SCAN single point (70 atoms, 54 k-points, spin-polarised, cell with vacuum): 23 s on one H100 GPU.", "Our DFT code, r²SCAN single point, 7 runs: from 48 s (28 atoms, 650 k-points) to 6.1 min (42 atoms, 90 k-points, spin-polarised, cell with vacuum) on 16 vCPUs, summing to 19 min.", "Our DFT code, r²SCAN single point, 2 runs (14 atoms, 1,170 k-points, spin-polarised): 8.9 to 9.3 min each on 4 vCPUs (Intel Xeon).", "Together these used 13 vCPU-hours and 47 s of an H100.", "These runs were for 3 cuts of its faces together."]}}